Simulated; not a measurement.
{"formula": "Hf2MnPd9", "space_group": "P4/mmm", "property": "relaxed structure and formation energy", "method": {"name": "r²SCAN", "program": "dft", "known_error": "On magnetic metals in our tests, it missed measured formation enthalpies by 0.08 eV per atom and volumes by 2% on average. Its competing phases and elements may have used any of our builds. Put on one zero, their energies agreed within 0.13 meV per atom in nine of ten, but about one magnetic run in fifty ended in another state."}, "notes": ["A learned potential took the relaxation's first steps, and DFT finished it. No distortion of lower symmetry was looked for, except any that an order of spins or orbitals brings, so the crystal may be unstable against one.", "The values with spin–orbit coupling rest on a further run, with no atom moved and the spins started along c. All the others leave it out.", "The hull is built from a list of measured and predicted phases of these elements, in the same method. Most of those were relaxed by a learned potential and then loosely by DFT, which in a few left the potential's cell as it was.", "In our tests the cohesive energies of 22 transition metals missed by 0.4 eV per atom on average, and a compound carries its elements' errors in proportion.", "The states at the Fermi level are averaged over about 0.1 eV.", "A label such as Pd1 counts that element's sites, in the structure's order.", "The formation energy is relative to hcp Hf, antiferromagnetic δ-Mn (lower in r²SCAN than its usual form) and fcc Pd (ferromagnetic in r²SCAN, unlike the real metal; the moments lower that metal by about 10 meV per Pd atom).", "Our list of phases has no other structure of this formula, so none was compared.", "r²SCAN can give a metal moments that are too large, or that the real one lacks, and can choose the wrong order."], "structure": {"cell": {"a": 3.961, "c": 11.862}, "sites": [["Hf", "2g", 0, 0, 0.3276], ["Mn", "1a", 0, 0, 0], ["Pd", "1c", 0.5, 0.5, 0], ["Pd", "2e", 0, 0.5, 0.5], ["Pd", "2h", 0.5, 0.5, 0.3337], ["Pd", "4i", 0, 0.5, 0.166]], "relaxed_in": "r²SCAN", "before_relaxation": {"source": "a calculated one from the Alexandria database", "space_group": "P4/mmm", "cell": {"a": 3.99, "c": 11.917}, "sites": [["Hf", "2g", 0, 0, 0.3276], ["Mn", "1a", 0, 0, 0], ["Pd", "1c", 0.5, 0.5, 0], ["Pd", "2e", 0, 0.5, 0.5], ["Pd", "2h", 0.5, 0.5, 0.3332], ["Pd", "4i", 0, 0.5, 0.1652]]}}, "values": {"formation_energy_eV_per_atom": -0.727, "energy_above_hull_meV_per_atom": 0, "cohesive_energy_eV_per_atom": 5.13, "band_gap_eV": 0.0, "states_at_fermi_level_per_eV_per_atom": 0.3, "unenhanced_sommerfeld_coefficient_mJ_per_K2_per_mol_of_atoms": 0.7, "density_g_per_cm3": 12.22, "volume_Å3_per_atom": 15.51, "magnetic_order": "ferromagnetic", "kind_of_order_is_decided_in_this_method": true, "net_moment_μB_per_formula_unit": 4.4, "formation_energy_with_spin_orbit_eV_per_atom": -0.725, "band_gap_with_spin_orbit_eV": 0.0, "states_at_fermi_level_with_spin_orbit_per_eV_per_atom": 0.31, "dimensions_of_bonding": 3, "is_polar": false, "nearest_neighbours_Å": {"Hf–Pd": 2.76, "Mn–Pd": 2.79, "Pd–Pd": 2.79}, "neighbours": {"Hf": "12 Pd (4 at 2.76, 4 at 2.80 and 4 at 2.85 Å) [cuboctahedron]", "Mn": "12 Pd (8 at 2.79 and 4 at 2.80 Å) [cuboctahedron]", "Pd1": "8 Pd at 2.79 Å and 4 Mn at 2.80 Å [cuboctahedron]", "Pd2": "8 Pd at 2.80 Å and 4 Hf at 2.85 Å [cuboctahedron]", "Pd3": "8 Pd (4 at 2.80 and 4 at 2.81 Å) and 4 Hf at 2.80 Å [cuboctahedron]", "Pd4": "2 Hf at 2.76 Å, 2 Mn at 2.79 Å and 8 Pd (2 at 2.79, 4 at 2.80 and 2 at 2.81 Å) [cuboctahedron]"}, "shortest_distances_of_other_pairs_Å": {"Hf–Mn": 3.89, "Hf–Hf": 3.96, "Mn–Mn": 3.96}, "lowest_mixture_of_other_formulas": [{"formula": "Hf3MnPd12", "space_group": "P4/mmm", "share_of_atoms": 0.8, "formation_energy_eV_per_atom": -0.771, "structure_is_from": "Alexandria"}, {"formula": "HfPd5", "space_group": "Cmmm", "share_of_atoms": 0.1, "formation_energy_eV_per_atom": -0.64, "structure_is_from": "the Materials Project"}, {"formula": "MnPd2", "space_group": "Pnma", "share_of_atoms": 0.1, "formation_energy_eV_per_atom": -0.454, "structure_is_from": "the Materials Project"}], "energy_above_that_mixture_meV_per_atom": -1}, "notes_on_the_results": {"notes": ["The relaxed crystal is itself among the listed phases, one from Alexandria."]}, "run_times": {"relaxation_and_ground_state": ["The learned potential PET-OMat, first guess at the structure, which DFT may not use (12 atoms): 7 s on 4 vCPUs (AMD EPYC).", "r²SCAN single point, 2 runs (12 atoms, spin-polarised): 9 s (50 k-points) and 19 s (256 k-points, light settings) on 4 vCPUs (AMD EPYC).", "r²SCAN single point, 9 runs (spin-polarised): from 14 s (24 atoms, 128 k-points, light settings) to 69 s (48 atoms, 64 k-points, light settings) on 16 vCPUs (AMD EPYC), summing to 4.1 min.", "r²SCAN relaxation, 3 runs (spin-polarised): from 14 s (12 atoms, 196 k-points, 5 steps) to 83 s (24 atoms, 324 k-points, 4 steps) on 16 vCPUs (AMD EPYC), summing to 2.1 min.", "r²SCAN single point with band energies (12 atoms, 648 k-points, bands at 126 k-points, spin-polarised): 20 s on 16 vCPUs (AMD EPYC).", "r²SCAN single point with density of states (12 atoms, 150 k-points, 1,200-point k-mesh for the density of states, spin-polarised): 23 s on 16 vCPUs (AMD EPYC).", "r²SCAN+SOC single point with density of states (12 atoms, 150 k-points, 1,200-point k-mesh for the density of states): 51 s on 16 vCPUs (AMD EPYC).", "Together these used 2.1 vCPU-hours."]}}